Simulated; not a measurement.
{"formula": "MnAlSi", "space_group": "Pnma", "property": "lattice thermal conductivity", "of": {"temperature_K": 300}, "method": {"name": "the phonons' Boltzmann equation with three-phonon, four-phonon and isotope scattering, and wave-like tunnelling between branches, on forces from r²SCAN", "program": "The DFT code, phono3py 4.13 and FourPhonon 1.3, with our own scripts for the force constants", "known_error": "In our test of r²SCAN near 300 K on 44 crystals that are bonded in three dimensions, it lay typically 13% above single crystals' measured values and 50% above polycrystals', and one in ten was off by a factor of 2."}, "notes": ["The crystal is taken as perfectly ordered, and any mixing of its elements on one kind of site, as in a solid solution, would usually lower the conductivity, and greatly if their masses differ widely.", "The conductivity is a mean over directions, for the perfect lattice as it is at 0 K, whether or not that survives to this temperature.", "The force constants were fitted to the forces in 118 randomly displaced supercells, with Born charges found by perturbation theory with r²SCAN.", "The strongest bonds set the cubic forces' share, which says little of a loosely held atom.", "The carriers' medians are weighted by the heat that each mode carries, and that of the free path needn't be the product of the other two. These medians follow whichever modes still carry the heat, so more scattering can raise them.", "Branches are counted from the lowest at each wavevector.", "The phonons' mesh has 735 wavevectors, and a listed mode's share of the heat is that of all its equivalent wavevectors together. The modes nearest Γ also stand for the longer waves that the mesh misses, so their shares, and those of the lowest frequencies, depend on the mesh.", "Tunnelling between branches is in the conductivity, and is left out of the shares of the heat and of the medians.", "The grains' walls are taken to scatter every phonon. The values by axis within one grain have the bulk crystal's tunnelling.", "Wavevectors q are in the reciprocal axes of the conventional cell.", "The remaining notes are on the crystal's structure and ground state.", "In an intermetallic compound, boride, carbide or silicide of a transition metal, the gap in r²SCAN can be too wide as well as too narrow."], "values": {"conductivity_W_per_m_K": 23, "conductivity_by_axis_W_per_m_K": {"a": 22, "b": 24, "c": 22}, "isotopically_pure_conductivity_W_per_m_K": 23, "conductivity_in_100_nm_grains_W_per_m_K": 16, "conductivity_by_axis_within_one_100_nm_grain_W_per_m_K": {"a": 16, "b": 17, "c": 16}, "frequency_below_which_heat_is_carried_in_100_nm_grains_cm-1": {"50%": 184, "90%": 329}, "percent_of_heat_by_the_lowest_three_branches_in_100_nm_grains": 42, "lattice_thermal_diffusivity_mm2_per_s": 7.9, "isochoric_heat_capacity_MJ_per_m3_K": 2.87, "heat_carriers": {"median_free_path_nm": 29, "median_speed_km_per_s": 4.5, "median_lifetime_ps": 6.3, "percent_of_heat_capacity_that_carries_half_the_heat": 3.0}, "frequency_below_which_heat_is_carried_cm-1": {"50%": 160, "90%": 310}, "percent_of_heat_by_frequency_cm-1": {"0 to 50": 7, "50 to 100": 20, "100 to 150": 18, "150 to 200": 21, "200 to 250": 13, "250 to 300": 9, "300 to 350": 6, "350 to 400": 3, "over 400": 2}, "percent_of_heat_by_branch": {"1": 20, "2": 15, "3": 19, "4": 4, "5": 6, "6": 4, "7 to 36": 32}, "modes_that_carry_the_most_heat": [{"branch": 3, "at": "q = (0, 1/15, 0)", "equivalent_wavevectors": 2, "frequency_cm-1": 58, "speed_km_per_s": 7.9, "lifetime_ps": 50, "percent_of_heat": 2.1}, {"branch": 3, "at": "q = (1/7, 0, 0)", "equivalent_wavevectors": 2, "frequency_cm-1": 62, "speed_km_per_s": 7.8, "lifetime_ps": 43, "percent_of_heat": 2.0}, {"branch": 1, "at": "q = (1/7, 1/15, 0)", "equivalent_wavevectors": 4, "frequency_cm-1": 49, "speed_km_per_s": 4.5, "lifetime_ps": 69, "percent_of_heat": 1.6}, {"branch": 1, "at": "q = (1/7, 1/15, 1/7)", "equivalent_wavevectors": 8, "frequency_cm-1": 62, "speed_km_per_s": 5.1, "lifetime_ps": 29, "percent_of_heat": 1.6}, {"branch": 3, "at": "q = (0, 1/15, 1/7)", "equivalent_wavevectors": 4, "frequency_cm-1": 87, "speed_km_per_s": 8.9, "lifetime_ps": 17, "percent_of_heat": 1.4}, {"branch": 3, "at": "q = (1/7, 0, 1/7)", "equivalent_wavevectors": 4, "frequency_cm-1": 90, "speed_km_per_s": 8.7, "lifetime_ps": 15, "percent_of_heat": 1.3}, {"branch": 3, "at": "q = (1/7, 1/15, 1/7)", "equivalent_wavevectors": 8, "frequency_cm-1": 113, "speed_km_per_s": 8.6, "lifetime_ps": 8.5, "percent_of_heat": 1.3}, {"branch": 3, "at": "q = (0, 0, 1/7)", "equivalent_wavevectors": 2, "frequency_cm-1": 50, "speed_km_per_s": 8.0, "lifetime_ps": 32, "percent_of_heat": 1.1}], "heat_capacity_weighted_anharmonic_linewidth_percent_of_frequency": 0.56, "cubic_forces_at_classical_thermal_displacements_percent_of_harmonic": 11, "four_phonon_percent_of_heat_carrying_phonons_scattering": 5, "tunnelling_percent_of_conductivity": 2}, "structure": {"cell": {"a": 6.014, "b": 3.022, "c": 7.819}, "sites": [["Mn", "4c", 0.1238, 0.25, 0.2446], ["Al", "4c", 0.1275, 0.25, 0.5877], ["Si", "4c", 0.1246, 0.25, 0.9047]], "relaxed_in": "r²SCAN", "starting_structure": "a calculated one from the Open Quantum Materials Database"}, "ground_state": {"method": "r²SCAN", "program": "dft", "energy_above_hull_meV_per_atom": 62, "magnetic_order": "none"}, "notes_on_the_results": {"notes": ["The conductivity would be 6% higher without four-phonon scattering, and 1% lower in the relaxation-time approximation.", "Our own correction for the longest sound waves, which phono3py's mesh samples poorly, gives 8% of the conductivity.", "By the fitted force constants, the lowest optical mode at Γ is 174 cm⁻¹, with 38% of its kinetic energy on Mn, 32% on Al and 30% on Si; and the lowest mode of the waves that double the cell, at q = (0, 0, 1/2), is 129 cm⁻¹, moving the atoms mostly along a, with 47% of its kinetic energy on Mn, 28% on Si and 25% on Al.", "A separate calculation of its harmonic spectrum, by frozen waves, found no imaginary mode at its own wavevectors.", "The remaining notes are on the crystal's structure and ground state.", "The crystal lies 62 meV per atom above another structure of this formula, one from our own calculations in space group P4/nmm."]}, "run_times": {"this_property": ["Drawing of randomly displaced supercells: 2 s on 4 vCPUs (Intel Xeon).", "r²SCAN single point, 86 runs: from 7 s (48 atoms, 12 k-points) to 37 s (60 atoms, 3×3×3 k-mesh) on 16 vCPUs, summing to 20 min.", "r²SCAN single point, 36 runs: from 21 s (36 atoms, 12 k-points) to 32 s (36 atoms, 18 k-points) on 4 vCPUs (AMD EPYC), summing to 15 min.", "r²SCAN DFPT permittivity and Born charges with their ground state (12 atoms, 168 k-points, further k-points of its own for the field's response): 18 s on 16 vCPUs (AMD EPYC).", "phono3py and FourPhonon, phonon Boltzmann transport with three-phonon scattering and randomly sampled four-phonon processes, after a fit of force constants to given forces (12 atoms, 735 three-phonon q-points): 8.5 min on 16 vCPUs (AMD EPYC).", "Together these used 8.8 vCPU-hours."]}}